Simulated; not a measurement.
{"formula": "In7GaO12", "space_group": "C2/c", "property": "lattice thermal conductivity", "of": {"temperature_K": 600}, "method": {"name": "the phonons' Boltzmann equation with three-phonon, four-phonon and isotope scattering, and wave-like tunnelling between branches, on forces from r²SCAN", "program": "The DFT code, phono3py 4.13 and FourPhonon 1.3, with our own scripts for the force constants", "known_error": "In our test of r²SCAN near 300 K on 7 crystals with such strongly damped phonons, it was typically a factor of 1.4 from the measured value, and mostly too low."}, "notes": ["The conductivity is the ordered model's. Scattering by disorder is left out, so the disordered alloy's may be several times lower, above all where it mixes unlike masses.", "The conductivity is a mean over directions, for the perfect lattice as it is at 0 K, whether or not that survives to this temperature.", "The force constants were fitted to the forces in 70 randomly displaced supercells, with Born charges found by perturbation theory with r²SCAN.", "The strongest bonds set the cubic forces' share, which says little of a loosely held atom.", "The carriers' medians are weighted by the heat that each mode carries, and that of the free path needn't be the product of the other two. These medians follow whichever modes still carry the heat, so more scattering can raise them.", "Branches are counted from the lowest at each wavevector.", "The phonons' mesh has 150 wavevectors, and a listed mode's share of the heat is that of all its equivalent wavevectors together. The modes nearest Γ also stand for the longer waves that the mesh misses, so their shares, and those of the lowest frequencies, depend on the mesh.", "Tunnelling between branches is in the conductivity, and is left out of the shares of the heat and of the medians. Tunnelling isn't calculated again for any figure in grains, with one isotope or without four-phonon scattering.", "The grains' walls are taken to scatter every phonon.", "Wavevectors q are in the reciprocal axes of the conventional cell.", "The remaining notes are on the crystal's structure and ground state.", "The gap of an oxide of Zn, Cd, In or tetravalent Sn in r²SCAN is often half the real one."], "caution": "Some of these results are doubtful; see the notes after them.", "structure": {"cell": {"a": 14.171, "b": 10.045, "c": 10.043, "beta": 134.84}, "sites": [["In", "4a", 0, 0, 0], ["In", "4e", 0, 0.2204, 0.25], ["In", "4e", 0, 0.7093, 0.25], ["In", "8f", 0.2148, 0.2512, 0.7178], ["In", "8f", 0.2446, 0.4973, 0.5299], ["Ga", "4b", 0, 0.5, 0], ["O", "8f", 0.0841, 0.3729, 0.4545], ["O", "8f", 0.098, 0.1341, 0.7419], ["O", "8f", 0.1269, 0.3665, 0.0392], ["O", "8f", 0.1336, 0.4155, 0.7617], ["O", "8f", 0.1346, 0.1396, 0.2293], ["O", "8f", 0.1398, 0.0983, 0.5065]], "relaxed_in": "r²SCAN", "starting_structure": "an ordered model of a disordered alloy, made by putting other elements into a structure from the Materials Project or the Crystallography Open Database and relaxing it with the learned potential PET-OMat"}, "values": {"conductivity_W_per_m_K": 4.6, "conductivity_by_axis_W_per_m_K": {"a": 4.5, "b": 4.5, "c": 4.6}, "principal_conductivities_W_per_m_K": [4.5, 4.5, 4.8], "isotopically_pure_conductivity_W_per_m_K": 4.6, "conductivity_in_100_nm_grains_W_per_m_K": 3.4, "lattice_thermal_diffusivity_mm2_per_s": 1.5, "isochoric_heat_capacity_MJ_per_m3_K": 3.07, "heat_carriers": {"median_free_path_nm": 41, "median_speed_km_per_s": 3.0, "median_lifetime_ps": 10, "percent_of_heat_capacity_that_carries_half_the_heat": 0.4}, "frequency_below_which_heat_is_carried_cm-1": {"50%": 57, "90%": 131}, "percent_of_heat_by_frequency_cm-1": {"0 to 40": 25, "40 to 60": 26, "60 to 80": 24, "80 to 100": 9, "100 to 120": 4, "120 to 140": 2, "140 to 160": 2, "160 to 180": 2, "180 to 200": 1, "over 200": 4}, "percent_of_heat_by_branch": {"1": 26, "2": 24, "3": 27, "4": 3, "5": 2, "6": 1, "7 to 120": 17}, "modes_that_carry_the_most_heat": [{"branch": 3, "at": "q = (0, 1/5, 0)", "equivalent_wavevectors": 2, "frequency_cm-1": 41, "speed_km_per_s": 6.0, "lifetime_ps": 31, "percent_of_heat": 4.9}, {"branch": 1, "at": "q = (0, 0, 1/5)", "equivalent_wavevectors": 2, "frequency_cm-1": 29, "speed_km_per_s": 3.0, "lifetime_ps": 52, "percent_of_heat": 3.2}, {"branch": 3, "at": "q = (1/3, 0, −1/5)", "equivalent_wavevectors": 2, "frequency_cm-1": 49, "speed_km_per_s": 6.0, "lifetime_ps": 16, "percent_of_heat": 3.1}, {"branch": 3, "at": "q = (1/3, 1/5, −1/5)", "equivalent_wavevectors": 4, "frequency_cm-1": 63, "speed_km_per_s": 5.8, "lifetime_ps": 9.2, "percent_of_heat": 2.8}, {"branch": 3, "at": "q = (0, 0, 1/5)", "equivalent_wavevectors": 2, "frequency_cm-1": 56, "speed_km_per_s": 5.8, "lifetime_ps": 12, "percent_of_heat": 2.7}, {"branch": 3, "at": "q = (1/3, 0, 0)", "equivalent_wavevectors": 2, "frequency_cm-1": 67, "speed_km_per_s": 5.9, "lifetime_ps": 13, "percent_of_heat": 2.7}, {"branch": 1, "at": "q = (0, 1/5, 1/5)", "equivalent_wavevectors": 4, "frequency_cm-1": 35, "speed_km_per_s": 2.9, "lifetime_ps": 29, "percent_of_heat": 2.6}, {"branch": 1, "at": "q = (1/3, 1/5, −1/5)", "equivalent_wavevectors": 4, "frequency_cm-1": 32, "speed_km_per_s": 3.0, "lifetime_ps": 32, "percent_of_heat": 2.6}], "heat_capacity_weighted_anharmonic_linewidth_percent_of_frequency": 4.4, "cubic_forces_at_classical_thermal_displacements_percent_of_harmonic": 22, "four_phonon_percent_of_heat_carrying_phonons_scattering": 6, "tunnelling_percent_of_conductivity": 21}, "ground_state": {"method": "r²SCAN", "program": "dft", "energy_above_hull_meV_per_atom": 19, "magnetic_order": "none"}, "notes_on_the_results": {"notes": ["The direction of the lowest principal value lies 8° from a.", "The conductivity would be 5% higher without four-phonon scattering, and unchanged in the relaxation-time approximation.", "Our own correction for the longest sound waves, which phono3py's mesh samples poorly, gives 15% of the conductivity.", "At 600 K its phonons are strongly damped. Heat then also shifts their frequencies, which is left out, and can change the value by a third or more.", "A separate calculation of its harmonic spectrum, by frozen waves, found no imaginary mode at its own wavevectors."]}, "run_times": {"this_property": ["Drawing of randomly displaced supercells: 5 s on 4 vCPUs (AMD EPYC).", "r²SCAN single point, 74 runs: from 17 s (120 atoms, 4 k-points) to 3.4 min (200 atoms, 4 k-points) on 16 vCPUs, summing to 46 min.", "r²SCAN DFPT permittivity and Born charges with their ground state (40 atoms, 3×3×3 k-mesh, 3×3×3 k-mesh for the density and further k-points of its own for the field's response): 5.6 min on 16 vCPUs (AMD EPYC).", "phono3py and FourPhonon, phonon Boltzmann transport with three-phonon scattering and randomly sampled four-phonon processes, after a fit of force constants to given forces (40 atoms, 150 three-phonon q-points): 16 min on 16 vCPUs (AMD EPYC).", "Together these used 18 vCPU-hours."]}}